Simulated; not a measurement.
{"formula": "Sc3S4", "space_group": "C2/m", "property": "relaxed structure and formation energy", "method": {"name": "r²SCAN", "program": "dft", "known_error": "On compounds other than oxides and halides in our tests, it missed measured formation enthalpies by 0.06 eV per atom and volumes by 1.6% on average. Its competing phases and elements may have used any of our builds. Put on one zero, their energies agreed within 0.13 meV per atom in nine of ten, but about one magnetic run in fifty ended in another state."}, "notes": ["A learned potential took the relaxation's first steps, and DFT finished it. No distortion of lower symmetry was looked for, except any that an order of spins or orbitals brings, so the crystal may be unstable against one.", "The hull is built from a list of measured and predicted phases of these elements, in the same method. Most of those were relaxed by a learned potential and then loosely by DFT, which in a few left the potential's cell as it was.", "In our tests the cohesive energies of 22 transition metals missed by 0.4 eV per atom on average, and a compound carries its elements' errors in proportion.", "The states at the Fermi level are averaged over about 0.1 eV.", "A label such as Sc1 counts that element's sites, in the structure's order.", "The formation energy is relative to hcp Sc (ferromagnetic in r²SCAN, unlike the real metal; the moments lower that metal by about 40 meV per Sc atom) and orthorhombic S₈."], "structure": {"cell": {"a": 12.216, "b": 3.68, "c": 6.402, "beta": 101.36}, "sites": [["Sc", "2a", 0, 0, 0], ["Sc", "4i", 0.245, 0, 0.742], ["S", "4i", 0.1302, 0, 0.3652], ["S", "4i", 0.3754, 0, 0.1214]], "relaxed_in": "r²SCAN", "before_relaxation": {"source": "a guess, made by putting other elements into another crystal's structure, and relaxing or resizing it with learned potentials", "space_group": "C2/m", "cell": {"a": 12.248, "b": 3.702, "c": 6.396, "beta": 101.1}, "sites": [["Sc", "2a", 0, 0, 0], ["Sc", "4i", 0.2466, 0, 0.7427], ["S", "4i", 0.1305, 0, 0.3649], ["S", "4i", 0.3764, 0, 0.1221]]}}, "values": {"formation_energy_eV_per_atom": -2.217, "energy_above_hull_meV_per_atom": 0, "cohesive_energy_eV_per_atom": 5.63, "band_gap_eV": 0.0, "states_at_fermi_level_per_eV_per_atom": 0.3, "unenhanced_sommerfeld_coefficient_mJ_per_K2_per_mol_of_atoms": 0.72, "density_g_per_cm3": 3.1, "volume_Å3_per_atom": 20.15, "magnetic_order": "none", "dimensions_of_bonding": 3, "is_polar": false, "nearest_neighbours_Å": {"Sc–S": 2.54}, "neighbours": {"Sc1": "6 S (2 at 2.56 and 4 at 2.60 Å) [ScS₆ octahedron]", "Sc2": "6 S at 2.54 to 2.63 Å [ScS₆ octahedron, angles 88 to 94°]", "S1": "4 Sc (1 at 2.54, 1 at 2.56 and 2 at 2.57 Å)", "S2": "5 Sc (2 at 2.60, 2 at 2.61 and 1 at 2.63 Å)"}, "shortest_distances_of_other_pairs_Å": {"Sc–Sc": 3.63}, "lowest_mixture_of_other_formulas": [{"formula": "Sc5S6", "space_group": "C2/m", "share_of_atoms": 0.524, "formation_energy_eV_per_atom": -2.213, "structure_is_from": "Alexandria"}, {"formula": "Sc2S3", "space_group": "Fddd", "share_of_atoms": 0.476, "formation_energy_eV_per_atom": -2.197, "structure_is_from": "the Materials Project"}], "energy_above_that_mixture_meV_per_atom": -12}, "notes_on_the_results": {"notes": ["Through its 6 S, Sc1 shares edges with 8 Sc, and corners with 6 Sc (Sc–S–Sc 175 to 178°). Through its 6 S, Sc2 shares edges with 9 Sc, and corners with 3 Sc (Sc–S–Sc 175 to 178°).", "Another structure of this formula, one from Alexandria in space group Cmmm, lies 6 meV per atom above the crystal.", "The relaxed crystal is itself among the listed phases, one built by analogy with a form of Sc₃Se₂S₂.", "No lower state came from starting with parallel spins."]}, "run_times": {"relaxation_and_ground_state": ["The learned potential PET-MAD, first guess at the structure, which DFT may not use (7 atoms): 14 s on 4 vCPUs (AMD EPYC).", "r²SCAN single point, 4 runs (7 atoms): from 5 s (240 k-points, light settings) to 19 s (240 k-points, spin-polarised, light settings) on 4 vCPUs, summing to 40 s.", "r²SCAN single point (7 atoms, 640 k-points): 6 s on 16 vCPUs (AMD EPYC).", "r²SCAN relaxation (7 atoms, 270 k-points, 5 steps): 7 s on 16 vCPUs (AMD EPYC).", "r²SCAN single point with band energies (7 atoms, 384 k-points, bands at 451 k-points): 6 s on 16 vCPUs (AMD EPYC).", "Together these used 8.7 vCPU-minutes."]}}